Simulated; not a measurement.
{"formula": "ZnHfN2", "space_group": "I4_1/amd", "property": "surface energy and band edges", "of": {"face": "(1 0 1)", "termination": "ZnN, with HfN at 0.99 Å beneath it as cut"}, "method": {"name": "r²SCAN on a slab, with HSE06 for the band edges that are marked so", "program": "dft", "known_error": "In our tests on ten faces, ionisation energies were on average 0.4 eV off in HSE06 and 0.8 in r²SCAN, and up to 1.1 and 1.7 too low (MgO), and seven faces' affinities 0.3 and 0.4 eV off on average, and up to 0.9 and 1.2; the surface energy is untested."}, "notes": ["The slab is bare and stoichiometric. A learned potential (PET-OMat) chose its cut and starting positions, from which r²SCAN relaxed it, with its middle held. A reconstruction may have been missed.", "The values leave out spin–orbit coupling.", "The remaining notes are on the crystal's structure and ground state.", "The gap in r²SCAN is typically 20 to 30% too narrow, by our tests."], "caution": "Some of these results are doubtful; see the notes after them.", "values": {"surface_energy_J_per_m2": 1.22, "ionisation_energy_eV": 4.77, "electron_affinity_eV": 3.29, "ionisation_energy_hse06_eV": 5.13, "electron_affinity_hse06_eV": 3.0, "gap_at_face_eV": 1.47, "tensile_surface_stress_averaged_over_directions_N_per_m": 0.5, "outer_atoms_move_out_from_slab_middle_A": {"N": -0.04, "Zn": -0.27}}, "structure": {"origin_choice": 2, "cell": {"a": 4.351, "c": 9.585}, "sites": [["Zn", "4a", 0, 0.75, 0.125], ["Hf", "4b", 0, 0.25, 0.375], ["N", "8e", 0, 0.25, 0.1445]], "relaxed_in": "r²SCAN", "starting_structure": "a calculated one from the Alexandria database", "slab": {"atoms": 40, "thickness_A": 19.8, "surface_cell": {"a": 4.35, "b": 5.7, "gamma": 112.5}}}, "ground_state": {"method": "r²SCAN", "program": "dft", "energy_above_hull_meV_per_atom": 64, "magnetic_order": "none"}, "notes_on_the_results": {"notes": ["Relaxed in a learned potential, the crystal itself gains a little by distorting, which may have lowered this surface energy by up to 0.06 J/m².", "The cut breaks 8.7 Hf–N (2.18 Å) and 8.7 Zn–N (2.18 Å) bonds per nm², besides 8.7 Zn–N (2.58 Å) contacts, for the two new faces together.", "The remaining notes are on the crystal's structure and ground state.", "The crystal lies 64 meV per atom above another structure of this formula, one from the Materials Project in space group P3m1."]}, "run_times": {"this_property": ["The learned potential PET-OMat, first guess at the structure, which DFT may not use (8 atoms): 11 s on 4 vCPUs (AMD EPYC).", "The learned potential PET-OMat, screening and relaxations of candidate slabs, 3 runs (at most 128 atoms): from 47 s (1 face) to 2.5 min (12 faces) on 16 vCPUs, summing to 4.5 min.", "r²SCAN relaxation in a fixed cell, 6 runs (cell with vacuum): from 11 s (24 atoms, 16 k-points, 5 steps) to 35 s (64 atoms, 8 k-points, 7 steps) on 16 vCPUs, summing to 2.3 min.", "r²SCAN single point, 9 runs: from 8 s (8 atoms, 175 k-points) to 31 s (24 atoms, 49 k-points, cell with vacuum) on 4 vCPUs (AMD EPYC), summing to 2.9 min.", "r²SCAN single point, 3 runs (cell with vacuum): from 14 s (40 atoms, 25 k-points) to 21 s (40 atoms, 49 k-points) on 16 vCPUs (AMD EPYC), summing to 52 s.", "r²SCAN single point with band energies, 3 runs (cell with vacuum): from 43 s (64 atoms, 15 k-points, bands at 21 k-points) to 48 s (40 atoms, 25 k-points, bands at 43 k-points) on 16 vCPUs (AMD EPYC), summing to 2.2 min.", "r²SCAN single point with band energies, 2 runs (8 atoms, bands at 1 k-point): 4 s (75 k-points) and 6 s (6×6×6 k-mesh) on 4 vCPUs (AMD EPYC).", "HSE06 single point, 4 runs: from 11 s (8 atoms, 6×6×6 k-mesh) to 52 s (40 atoms, 6 k-points, cell with vacuum) on 16 vCPUs (AMD EPYC), summing to 2.3 min.", "Together these used 3.4 vCPU-hours.", "These runs were for 3 cuts of its faces together."]}}